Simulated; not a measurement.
{"formula": "ZrMnAs", "space_group": "I4/mmm", "property": "Bader charges", "method": {"name": "r²SCAN, with Bader's analysis of the density", "program": "our DFT code", "known_error": "In our tests on over 100 crystals, our DFT code's and VASP's mean charges of an element differed by 0.01 e in the median, and by about 0.3 e at most, in perchlorates, where our DFT code's match a calculation with all the electrons."}, "notes": ["A Bader charge is not an oxidation state: in a salt it's usually smaller, and in an alloy it also counts how the atoms share the space.", "Our own script averages the atoms' charges, and gives any maximum of the density on a bond between two like atoms of a non-metal or metalloid to those atoms.", "Electrons between the atoms, as in an electride, count as an atom's unless the density has a maximum there.", "The remaining notes are on the crystal's structure and ground state.", "r²SCAN can give a metal moments that are too large, or that the real one lacks, and can choose the wrong order.", "r²SCAN's large moments on Mn made several metals' volumes over 5% too large in our tests."], "caution": "The crystal's structure or ground state is in some doubt; see the notes after the results.", "values": {"mean_charges_e": {"Zr": 1.39, "Mn": 0.28, "As": -1.67}, "mean_basin_volumes_Å3": {"Zr": 15.2, "Mn": 13.1, "As": 22.6}}, "structure": {"cell": {"a": 3.831, "c": 13.902}, "sites": [["Zr", "4e", 0, 0, 0.1704], ["Mn", "4c", 0, 0.5, 0], ["As", "4e", 0, 0, 0.3695]], "relaxed_in": "r²SCAN", "starting_structure": "a calculated one from the Alexandria database"}, "ground_state": {"method": "r²SCAN", "program": "our DFT code", "energy_above_hull_meV_per_atom": 30, "magnetic_order": "antiferromagnetic"}, "notes_on_the_results": {"notes": ["The remaining notes are on the crystal's structure and ground state.", "Another structure of this formula, one built by analogy with a form of ZrNiAs, in space group Pnma, lies 9 meV per atom below the crystal."]}, "run_times": {"this_property": ["Our DFT code, r²SCAN single point with Bader charges (12 atoms, 512 k-points, spin-polarised): 24 s on 16 vCPUs (Intel Xeon)."]}}